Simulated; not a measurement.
{"formula": "Gd6Co2Al", "space_group": "Immm", "property": "Mössbauer parameters", "of": {"nucleus": "155Gd"}, "method": {"name": "r²SCAN", "program": "dft", "known_error": "In our tests its isomer shifts missed 17 measured ones by 0.02 mm/s on average, of a range of 0.7."}, "notes": ["The parameters are for atoms at rest. Velocities are for the γ ray of 86.5 keV. The coupling is eQVzz, for the ground level's tabulated quadrupole moment Q of +1270 mb (Stone, IAEA, INDC(NDS)-0833, 2021). A site's number counts its element's sites in the structure's order.", "The isomer shift is against a source in SmPd₃, from the density at the nucleus by a straight line that is fitted to the measured shifts of 17 sites. Thirteen of those sites are in closely related silicides, and none is in an oxide. In our tests on three metals, Vzz was 0.4 to 1.6 times the measured one.", "Spin–orbit coupling is left out, which can move the gradients at and beside Gd. In our tests it moved some heavy elements' by next to nothing, and Bi's in Bi₂Se₃ by over half.", "The gradients are those of the magnetic state, whose order, uneven filling of the orbitals or slight distortion can give a site a gradient or an asymmetry that the structure's symmetry forbids.", "The remaining notes are on the crystal's structure and ground state.", "r²SCAN puts the magnetic metals Cr, Fe and Co too low in energy beside many of their compounds, so one that has been made can seem unstable, most of all where that element is among its competing phases.", "r²SCAN can give a metal moments that are too large, or that the real one lacks, and can choose the wrong order."], "caution": "The crystal's structure or ground state is in some doubt; see the notes after the results.", "structure": {"cell": {"a": 9.258, "b": 9.64, "c": 10.384}, "sites": [["Gd", "8l", 0, 0.306, 0.235], ["Gd", "8m", 0.1853, 0, 0.1704], ["Gd", "8n", 0.2871, 0.3167, 0], ["Co", "4g", 0, 0.1662, 0], ["Co", "4i", 0, 0, 0.3942], ["Al", "2b", 0, 0.5, 0.5], ["Al", "2d", 0.5, 0, 0.5]], "relaxed_in": "r²SCAN", "starting_structure": "a calculated one from the Open Quantum Materials Database"}, "values": {"sites": {"Gd1": {"isomer_shift_mm_per_s": 0.15, "quadrupole_coupling_mm_per_s": 4.81, "Vzz_1e21_V_per_m2": 10.9, "asymmetry": 0.62, "Vzz_axis": "along a"}, "Gd2": {"isomer_shift_mm_per_s": 0.06, "quadrupole_coupling_mm_per_s": -2.03, "Vzz_1e21_V_per_m2": -4.61, "asymmetry": 0.48, "Vzz_axis": "at 21° to its shortest bond (to Co)"}, "Gd3": {"isomer_shift_mm_per_s": 0.15, "quadrupole_coupling_mm_per_s": -3.79, "Vzz_1e21_V_per_m2": -8.61, "asymmetry": 0.07, "Vzz_axis": "towards a neighbouring Co"}}, "mean_isomer_shift_mm_per_s": 0.12}, "ground_state": {"method": "r²SCAN", "program": "dft", "energy_above_hull_meV_per_atom": 9, "magnetic_order": "antiferromagnetic", "kind_of_order_is_decided_in_this_method": false}, "notes_on_the_results": {"notes": ["No hyperfine field is given, since in our tests at Eu and Gd its contact part was 3 to 8 times the whole measured field.", "The remaining notes are on the crystal's structure and ground state.", "The magnetic order is undecided, since the lowest states are too close to rank with confidence."]}, "run_times": {"this_property": ["r²SCAN single point with electric field gradients, 2 runs (36 atoms, spin-polarised): 2.2 min (54 k-points) and 5.7 min (120 k-points) on 16 vCPUs (AMD EPYC)."]}}